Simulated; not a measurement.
{"formula": "La3BiSe6", "space_group": "Cmc2_1", "property": "surface energy and band edges", "of": {"face": "(1 1 0)", "termination": "Se, with La at 0.26 Å beneath it as cut"}, "method": {"name": "r²SCAN+rVV10 on a slab, with HSE06 for the band edges that are marked so", "program": "dft", "known_error": "In our tests on ten faces, ionisation energies were on average 0.4 eV off in HSE06 and 0.8 in r²SCAN, and up to 1.1 and 1.7 too low (MgO), and seven faces' affinities 0.3 and 0.4 eV off on average, and up to 0.9 and 1.2; the surface energy is untested."}, "notes": ["The band edges are the crystal's own, and leave out the face's states in the gap.", "The cut breaks 8.9 La–Se (3.03 to 3.04 Å) bonds per nm², for the two new faces together.", "The slab is bare and stoichiometric. A learned potential (PET-OMat) chose its cut and starting positions, from which r²SCAN+rVV10 relaxed it, with its middle held. A reconstruction may have been missed.", "The remaining notes are on the crystal's structure and ground state.", "Without spin–orbit coupling, the gap in r²SCAN+rVV10 of a compound of Pb, Bi or Po can be far wider than the real one, as it is in PbTe and Bi₂Te₃.", "With spin–orbit coupling a gap in r²SCAN+rVV10 is usually too narrow, so it needn't be nearer the real one than the gap without."], "caution": "The crystal's structure or ground state is in some doubt; see the notes after the results.", "values": {"surface_energy_J_per_m2": 0.59, "ionisation_energy_eV": 5.37, "electron_affinity_eV": 3.76, "ionisation_energy_hse06_eV": 5.61, "electron_affinity_hse06_eV": 3.58, "gap_at_face_eV": 1.41, "filled_surface_states_above_valence_top_eV": 0.2, "tensile_surface_stress_averaged_over_directions_N_per_m": 0.2, "outer_atoms_move_out_from_slab_middle_A": {"Se": 0.11}}, "structure": {"cell": {"a": 11.533, "b": 14.451, "c": 7.329}, "sites": [["La", "4a", 0, 0.0972, 0], ["La", "8b", 0.185, 0.3992, 0.0965], ["Bi", "4a", 0, 0.324, 0.6147], ["Se", "4a", 0, 0.2675, 0.2442], ["Se", "4a", 0, 0.4919, 0.855], ["Se", "8b", 0.1645, 0.0303, 0.2957], ["Se", "8b", 0.1686, 0.2369, 0.8104]], "relaxed_in": "r²SCAN+rVV10", "starting_structure": "a calculated one from the Alexandria database", "slab": {"atoms": 60, "thickness_A": 27.0, "surface_cell": {"a": 7.33, "b": 9.24, "gamma": 90.0}}}, "ground_state": {"method": "r²SCAN+rVV10", "program": "dft", "energy_above_hull_meV_per_atom": 58, "magnetic_order": "none"}, "notes_on_the_results": {"notes": ["The values leave out spin–orbit coupling, which takes the crystal's gap from 1.61 to 1.34 eV, and can move both band edges.", "Another cut of this face gives 0.65 J/m².", "The remaining notes are on the crystal's structure and ground state.", "The ground state's band edges weren't searched for again with spin–orbit coupling, so its gap with that may be too wide."]}, "run_times": {"this_property": ["The learned potential PET-OMat, first guess at the structure, which DFT may not use (20 atoms): 14 s on 4 vCPUs (AMD EPYC).", "The learned potential PET-OMat, screening and relaxations of candidate slabs, 4 runs (at most 128 atoms): from 59 s (1 face) to 8.3 min (13 faces) on 16 vCPUs (AMD EPYC), summing to 14 min.", "r²SCAN+rVV10 relaxation in a fixed cell, 8 runs (cell with vacuum): from 61 s (60 atoms, 6 k-points, 4 steps) to 2.9 min (60 atoms, 6 k-points, 7 steps) on 16 vCPUs (Intel Xeon), summing to 16 min.", "r²SCAN+rVV10 single point, 22 runs: from 16 s (40 atoms, 4 k-points, cell with vacuum) to 19 min (120 atoms, 15 k-points, cell with vacuum) on 16 vCPUs (Intel Xeon), summing to 56 min.", "r²SCAN+rVV10 single point, 4 runs (20 atoms): from 38 s (3×3×3 k-mesh) to 69 s (30 k-points) on 4 vCPUs (Intel Xeon), summing to 3.4 min.", "r²SCAN+rVV10 single point (120 atoms, 15 k-points, cell with vacuum): 12 min on 32 vCPUs (Intel Xeon).", "r²SCAN+rVV10 single point with band energies, 4 runs (60 atoms, cell with vacuum): from 3.0 min (9 k-points, bands at 14 k-points) to 5.4 min (12 k-points, bands at 14 k-points) on 16 vCPUs (Intel Xeon), summing to 18 min.", "r²SCAN+rVV10 single point with band energies, 2 runs (20 atoms, bands at 1 k-point): 36 s (16 k-points) and 45 s (3×3×3 k-mesh) on 4 vCPUs (Intel Xeon).", "HSE06 single point with band energies (20 atoms, 16 k-points, bands at 3 k-points): 37 s on 32 vCPUs (AMD EPYC).", "HSE06 single point, 4 runs (40 atoms, cell with vacuum): from 2.4 min (4 k-points) to 9.1 min (6 k-points) on 16 vCPUs (Intel Xeon), summing to 18 min.", "Together these used 40 vCPU-hours.", "These runs were for 8 cuts of its faces together."]}}